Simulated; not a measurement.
{"formula": "CeSeSI2", "space_group": "C2/m", "property": "orbital make-up of the electronic states", "method": {"name": "r²SCAN+rVV10, with Löwdin's projections of the states", "program": "our DFT code", "known_error": "In our tests on 61 crystals, our DFT code and VASP agreed within 0.05 eV on a centre and 1 point on a share nine times in ten, but another choice of orbitals often changes a share by 10 to 60% of itself, and typically moves a centre by 0.1 eV, or by 0.3 for an early metal's d and 0.7 for a metal's p."}, "notes": ["Our DFT code projects the states on free atoms' orbitals, made orthogonal by Löwdin's method, and our own script averages over energy, so counts and shares are approximate.", "A shell's centre is the mean energy of the middle 80% of its filled states, over all its element's atoms, and its marks are the means around their 10% and 90% points. Its count includes its share of the bonds, so a formally empty shell has one too.", "Energies are from the valence-band top, and states are counted down to −12 eV, or −17 for Ce 5d, Se 4p, S 3p and I 5p. A shell may have gaps between its marks, so its centre is a mean and needn't be a level. Weight in a distant band can pull a mark far out, and the centre too.", "The shares of the highest filled and the lowest empty state are means over any states that are degenerate with them. Those within 0.3 eV can differ, since a flatter band nearby can outweigh that state.", "The rest of the states lies in shells that aren't named, such as most elements' outer s, or in no orbital, as between the atoms. Most metals' empty p shells aren't projected on, so their neighbours' counts and shares take in part of that weight.", "The d shell of Ce is wide enough to take in part of the neighbours' states, so its weight in the filled states can be too high.", "These states are calculated without spin–orbit coupling, which would split Ce 4f, I 5p and Se 4p.", "The remaining notes are on the crystal's structure and ground state.", "r²SCAN leaves the 4f electron of trivalent Ce at the Fermi level, which can make an insulator a metal. A partly filled 4f shell has several states in r²SCAN, and a calculation can end in one that is up to 0.1 eV per atom above the lowest."], "caution": "The crystal's structure or ground state is in some doubt; see the notes after the results.", "values": {"filled_shells": {"Ce 5d": {"electrons_per_atom": 2.2, "centre_eV": null, "lower_mark_eV": null, "upper_mark_eV": -0.8}, "Ce 4f": {"electrons_per_atom": 1.1, "centre_eV": -0.74, "lower_mark_eV": -2.1, "upper_mark_eV": -0.1}, "Se 4p": {"electrons_per_atom": 4.0, "centre_eV": -2.28, "lower_mark_eV": null, "upper_mark_eV": -0.3}, "S 3p": {"electrons_per_atom": 4.2, "centre_eV": -2.73, "lower_mark_eV": null, "upper_mark_eV": -0.5}, "I 5p": {"electrons_per_atom": 5.2, "centre_eV": -1.69, "lower_mark_eV": -2.9, "upper_mark_eV": -0.7}}, "shares_within_0.3_eV_of_the_valence_band_top_percent": {"Se 4p": 34, "Ce 4f": 24, "S 3p": 21, "I 5p": 15, "Ce 5d": 5, "the rest": 1}, "shares_within_0.3_eV_of_the_conduction_band_bottom_percent": {"Ce 4f": 95, "I 5p": 2, "Ce 5d": 1, "Se 4p": 1, "S 3p": 1}, "shares_of_the_highest_filled_state_percent": {"Ce 4f": 32, "Se 4p": 31, "S 3p": 20, "I 5p": 14, "Ce 5d": 2, "the rest": 1}, "shares_of_the_lowest_empty_state_percent": {"Ce 4f": 98, "Ce 5d": 1, "the rest": 1}}, "structure": {"cell": {"a": 7.658, "b": 13.286, "c": 7.472, "beta": 111.16}, "sites": [["Ce", "4g", 0, 0.1437, 0], ["Se", "4i", 0.3091, 0, 0.1497], ["S", "4i", 0.1034, 0, 0.2906], ["I", "8j", 0.2443, 0.1894, 0.7452]], "relaxed_in": "r²SCAN+rVV10", "starting_structure": "a calculated one, made by putting other elements into a structure from the Materials Project or the Crystallography Open Database and relaxing it with the learned potential PET-OMat"}, "ground_state": {"method": "r²SCAN+rVV10", "program": "our DFT code", "energy_above_hull_meV_per_atom": 50, "magnetic_order": "none"}, "notes_on_the_results": {"notes": ["Part of Ce 5d lies far down, among the s bands, which pull its lower mark down to −11.7 eV, and can pull its centre too, which comes out at −3.17 eV, so neither is given as a value.", "Part of Se 4p lies far down, among the s bands, which pull its lower mark down to −4.8 eV, so that isn't given as a value.", "Part of S 3p lies far down, among the s bands, which pull its lower mark down to −4.7 eV, so that isn't given as a value.", "The remaining notes are on the crystal's structure and ground state.", "At its size, the gap in r²SCAN+rVV10 is typically 20 to 40% too narrow, by our tests, and can be under half the real one.", "Its Ce comes out tetravalent, with no moment, which is doubtful in a compound without N, O, F or Cl: in our tests Ce was trivalent in all 30 such compounds that had a gap and a measured structure, though most of their formulas ask for that. So the real crystal, if it exists, may have moments on Ce, and then a narrower gap or none, whatever the method's usual error."]}, "run_times": {"this_property": ["Our DFT code, r²SCAN+rVV10 single point with density of states (10 atoms, 5×5×5 k-mesh, 648-point k-mesh for the density of states): 2.2 min on 16 vCPUs (Intel Xeon)."]}}